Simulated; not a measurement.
{"material": "amorphous Al₀.₇Zr₀.₃O₁N₀.₄₃ on GaN", "family": "amorphous insulators on GaN and silicon carbide", "design": {"channel": "GaN", "host": "Al", "guest": "Zr", "share": 0.3, "nitrogen": 0.3}, "what": "one periodic stack of amorphous Al₀.₇Zr₀.₃O₁N₀.₄₃ and GaN(0001), with two interfaces", "formula": "Al37Ga120Zr16H18N145O59", "method": "Quenched from the melt with the learned potential PET-MAD, and partly relaxed in r²SCAN with the channel's inner planes held. The barriers use this stack's line-up, HSE06 edges for the channel, and dielectric-dependent PBE0 edges for the vibrating glass. The channel is two mirrored halves, whose backs are capped with hydrogen and face each other across a gap.", "check_against_measurements": {"summary": "Barriers for holes were compared with 18 photoemission values from three groups, mostly of simple oxides on GaN. A change of insulator within one group's values was 0.63 eV off, against 1.03 eV for predicting no change, but among the metal oxides alone it was hardly better than predicting no change. Barriers for electrons failed the same check (1.6 eV off, no better than no change), and oxynitrides, the interface's own dipole and the other properties are unchecked.", "properties": {"barrier for holes": {"bar": "missed, with an error in a change of 0.63 eV, where 0.5 was allowed and predicting no change gives 1.03", "least_change_taken_as_resolved": "0.65 eV"}}, "failed": {"barrier for electrons": "an error in a change of 1.63 eV, against a bar of 0.50 and 1.60 for predicting no change"}}, "known_limit": "Against 12 measured cases on GaN and SiC, ten of this method's conduction edges were within about 0.8 eV, as often high as low. MgO's was about 3 eV too low, and that of an oxide of Al and Ti 1.5 eV too high. So a change in the barrier for electrons between insulators was no better than predicting none.", "caveats": ["By our own rule, a cell is partly crystallised if its cations' strongest Bragg peak is over half a perfect crystal's. Glassy ones have 0.15 to 0.4 of it, and some lie between.", "The hybrid's gaps of these glasses can miss those of real films by about 2 eV either way. Silica's is 9.9 eV against a measured 8.9 (Afanas'ev and Stesmans, 2000), and MgO's barriers on GaN are 2.3 eV for holes and 0.1 for electrons, against a measured 1.2 and 2.8 (Supardan and colleagues, 2019)."], "against_photoemission": "This very pair wasn't compared. In the check's Al₂O₃ on GaN, the insulator's conduction edge over the channel's valence edge is 0.13 eV above the median of 3 series of measurements (whose values span 0.8 eV), and the barrier for holes is within 0.1 eV of the median of 2 series of measurements (whose values span 0.8 eV). Nitrogen moves the valence edge, and this design may miss by another amount.", "quench_ps": 13.8, "partly_crystallised": false, "strongest_bragg_peak_of_the_cations": 0.222, "barriers_ev": {"electrons": 1.37, "holes": 0.472}, "r2scan_gap_at_one_k_point_ev": 1.797, "largest_force_left_ev_angstrom": 0.107, "structure_from_learned_potential": {"lattice_angstrom": [[9.567, 5.524, 0.0], [-9.567, 5.524, 0.0], [0.0, 0.0, 46.419]], "sites_fractional": [["Ga", 0.9999, 0.5032, 0.6032], ["Ga", 0.1661, 0.8369, 0.6065], ["Ga", 0.9937, 0.9929, 0.6043], ["Ga", 0.1626, 0.3346, 0.6038], ["Ga", 0.3314, 0.6692, 0.6023], ["Ga", 0.3237, 0.165, 0.6072], ["Ga", 0.4971, 0.4973, 0.6048], ["Ga", 0.6678, 0.8371, 0.6035], ["Ga", 0.5014, 0.011, 0.6016], ["Ga", 0.6614, 0.3367, 0.6061], ["Ga", 0.8334, 0.663, 0.607], ["Ga", 0.8336, 0.17, 0.6029], ["N", 0.1646, 0.6702, 0.59], ["N", 0.3295, 0.0031, 0.591], ["N", 0.159, 0.1648, 0.5915], ["N", 0.3305, 0.5001, 0.5903], ["N", 0.5004, 0.8386, 0.5903], ["N", 0.4926, 0.329, 0.5906], ["N", 0.6675, 0.6674, 0.5924], ["N", 0.8334, 0.0032, 0.5902], ["N", 0.6702, 0.1748, 0.5898], ["N", 0.8309, 0.4992, 0.5912], ["N", 0.9969, 0.829, 0.5909], ["N", 0.9992, 0.3365, 0.59], ["Ga", 0.1662, 0.6677, 0.5483], ["Ga", 0.3317, 0.0004, 0.5488], ["Ga", 0.1663, 0.1662, 0.549], ["Ga", 0.3333, 0.4996, 0.5483], ["Ga", 0.5003, 0.8341, 0.5481], ["Ga", 0.4988, 0.3319, 0.549], ["Ga", 0.6674, 0.6664, 0.5492], ["Ga", 0.8339, 0.0006, 0.5482], ["Ga", 0.6676, 0.1687, 0.5481], ["Ga", 0.8324, 0.4998, 0.5489], ["Ga", 0.9995, 0.832, 0.549], ["Ga", 0.0003, 0.334, 0.548], ["N", 0.0, 0.5, 0.5347], ["N", 0.1667, 0.8333, 0.5347], ["N", 0.0, 0.0, 0.5347], ["N", 0.1667, 0.3333, 0.5347], ["N", 0.3333, 0.6667, 0.5347], ["N", 0.3333, 0.1667, 0.5347], ["N", 0.5, 0.5, 0.5347], ["N", 0.6667, 0.8333, 0.5347], ["N", 0.5, 0.0, 0.5347], ["N", 0.6667, 0.3333, 0.5347], ["N", 0.8333, 0.6667, 0.5347], ["N", 0.8333, 0.1667, 0.5347], ["Ga", 0.0, 0.5, 0.4925], ["Ga", 0.1667, 0.8333, 0.4925], ["Ga", 0.0, 0.0, 0.4925], ["Ga", 0.1667, 0.3333, 0.4925], ["Ga", 0.3333, 0.6667, 0.4925], ["Ga", 0.3333, 0.1667, 0.4925], ["Ga", 0.5, 0.5, 0.4925], ["Ga", 0.6667, 0.8333, 0.4925], ["Ga", 0.5, 0.0, 0.4925], ["Ga", 0.6667, 0.3333, 0.4925], ["Ga", 0.8333, 0.6667, 0.4925], ["Ga", 0.8333, 0.1667, 0.4925], ["N", 0.1667, 0.6667, 0.4787], ["N", 0.3333, 1.0, 0.4787], ["N", 0.1667, 0.1667, 0.4787], ["N", 0.3333, 0.5, 0.4787], ["N", 0.5, 0.8333, 0.4787], ["N", 0.5, 0.3333, 0.4787], ["N", 0.6667, 0.6667, 0.4787], ["N", 0.8333, 1.0, 0.4787], ["N", 0.6667, 0.1667, 0.4787], ["N", 0.8333, 0.5, 0.4787], ["N", 0.0, 0.8333, 0.4787], ["N", 1.0, 0.3333, 0.4787], ["Ga", 0.1667, 0.6667, 0.4366], ["Ga", 0.3333, 1.0, 0.4366], ["Ga", 0.1667, 0.1667, 0.4366], ["Ga", 0.3333, 0.5, 0.4366], ["Ga", 0.5, 0.8333, 0.4366], ["Ga", 0.5, 0.3333, 0.4366], ["Ga", 0.6667, 0.6667, 0.4366], ["Ga", 0.8333, 1.0, 0.4366], ["Ga", 0.6667, 0.1667, 0.4366], ["Ga", 0.8333, 0.5, 0.4366], ["Ga", 0.0, 0.8333, 0.4366], ["Ga", 1.0, 0.3333, 0.4366], ["N", 0.0, 0.5, 0.4228], ["N", 0.1667, 0.8333, 0.4228], ["N", 0.0, 0.0, 0.4228], ["N", 0.1667, 0.3333, 0.4228], ["N", 0.3333, 0.6667, 0.4228], ["N", 0.3333, 0.1667, 0.4228], ["N", 0.5, 0.5, 0.4228], ["N", 0.6667, 0.8333, 0.4228], ["N", 0.5, 0.0, 0.4228], ["N", 0.6667, 0.3333, 0.4228], ["N", 0.8333, 0.6667, 0.4228], ["N", 0.8333, 0.1667, 0.4228], ["Ga", 0.0, 0.5, 0.3806], ["Ga", 0.1667, 0.8333, 0.3806], ["Ga", 0.0, 0.0, 0.3806], ["Ga", 0.1667, 0.3333, 0.3806], ["Ga", 0.3333, 0.6667, 0.3806], ["Ga", 0.3333, 0.1667, 0.3806], ["Ga", 0.5, 0.5, 0.3806], ["Ga", 0.6667, 0.8333, 0.3806], ["Ga", 0.5, 0.0, 0.3806], ["Ga", 0.6667, 0.3333, 0.3806], ["Ga", 0.8333, 0.6667, 0.3806], ["Ga", 0.8333, 0.1667, 0.3806], ["N", 0.1667, 0.6667, 0.3668], ["N", 0.3333, 1.0, 0.3668], ["N", 0.1667, 0.1667, 0.3668], ["N", 0.3333, 0.5, 0.3668], ["N", 0.5, 0.8333, 0.3668], ["N", 0.5, 0.3333, 0.3668], ["N", 0.6667, 0.6667, 0.3668], ["N", 0.8333, 1.0, 0.3668], ["N", 0.6667, 0.1667, 0.3668], ["N", 0.8333, 0.5, 0.3668], ["N", 0.0, 0.8333, 0.3668], ["N", 1.0, 0.3333, 0.3668], ["H", 0.3333, 1.0, 0.3449], ["H", 0.1667, 0.1667, 0.3449], ["H", 0.3333, 0.5, 0.3449], ["H", 0.5, 0.8333, 0.3449], ["H", 0.6667, 0.6667, 0.3449], ["H", 0.6667, 0.1667, 0.3449], ["H", 0.8333, 0.5, 0.3449], ["H", 0.0, 0.8333, 0.3449], ["H", 1.0, 0.3333, 0.3449], ["Ga", 0.0069, 0.5057, 0.003], ["Ga", 0.1739, 0.8407, 0.0026], ["Ga", 0.0059, 0.0083, 0.0026], ["Ga", 0.1843, 0.3467, 0.9982], ["Ga", 0.3395, 0.6761, 0.9983], ["Ga", 0.3402, 0.1742, 0.9985], ["Ga", 0.5041, 0.5034, 0.0006], ["Ga", 0.6716, 0.8435, 0.0015], ["Ga", 0.5114, 0.0089, 0.0017], ["Ga", 0.6741, 0.3407, 0.9968], ["Ga", 0.8428, 0.6743, 0.0005], ["Ga", 0.8451, 0.1717, 0.9967], ["N", 0.173, 0.6734, 0.0146], ["N", 0.3422, 0.0091, 0.0137], ["N", 0.1746, 0.1762, 0.0134], ["N", 0.3426, 0.5116, 0.014], ["N", 0.5045, 0.8389, 0.0147], ["N", 0.5077, 0.3384, 0.0131], ["N", 0.6734, 0.6739, 0.0129], ["N", 0.8387, 0.0074, 0.0144], ["N", 0.6804, 0.1774, 0.0124], ["N", 0.8382, 0.5058, 0.0142], ["N", 0.0067, 0.8407, 0.015], ["N", 0.0101, 0.337, 0.0127], ["Ga", 0.1681, 0.6674, 0.0564], ["Ga", 0.335, 0.0021, 0.056], ["Ga", 0.1687, 0.169, 0.0556], ["Ga", 0.3341, 0.5015, 0.0557], ["Ga", 0.4998, 0.8332, 0.0562], ["Ga", 0.5015, 0.3337, 0.0553], ["Ga", 0.6674, 0.6674, 0.0556], ["Ga", 0.8337, 0.0015, 0.0562], ["Ga", 0.6699, 0.1694, 0.055], ["Ga", 0.8329, 0.5, 0.0559], ["Ga", 0.0004, 0.8336, 0.0566], ["Ga", 0.0011, 0.3324, 0.0553], ["N", 0.0, 0.5, 0.0697], ["N", 0.1667, 0.8333, 0.0697], ["N", 0.0, 0.0, 0.0697], ["N", 0.1667, 0.3333, 0.0697], ["N", 0.3333, 0.6667, 0.0697], ["N", 0.3333, 0.1667, 0.0697], ["N", 0.5, 0.5, 0.0697], ["N", 0.6667, 0.8333, 0.0697], ["N", 0.5, 0.0, 0.0697], ["N", 0.6667, 0.3333, 0.0697], ["N", 0.8333, 0.6667, 0.0697], ["N", 0.8333, 0.1667, 0.0697], ["Ga", 0.0, 0.5, 0.1119], ["Ga", 0.1667, 0.8333, 0.1119], ["Ga", 0.0, 0.0, 0.1119], ["Ga", 0.1667, 0.3333, 0.1119], ["Ga", 0.3333, 0.6667, 0.1119], ["Ga", 0.3333, 0.1667, 0.1119], ["Ga", 0.5, 0.5, 0.1119], ["Ga", 0.6667, 0.8333, 0.1119], ["Ga", 0.5, 0.0, 0.1119], ["Ga", 0.6667, 0.3333, 0.1119], ["Ga", 0.8333, 0.6667, 0.1119], ["Ga", 0.8333, 0.1667, 0.1119], ["N", 0.1667, 0.6667, 0.1257], ["N", 0.3333, 1.0, 0.1257], ["N", 0.1667, 0.1667, 0.1257], ["N", 0.3333, 0.5, 0.1257], ["N", 0.5, 0.8333, 0.1257], ["N", 0.5, 0.3333, 0.1257], ["N", 0.6667, 0.6667, 0.1257], ["N", 0.8333, 1.0, 0.1257], ["N", 0.6667, 0.1667, 0.1257], ["N", 0.8333, 0.5, 0.1257], ["N", 0.0, 0.8333, 0.1257], ["N", 1.0, 0.3333, 0.1257], ["Ga", 0.1667, 0.6667, 0.1679], ["Ga", 0.3333, 1.0, 0.1679], ["Ga", 0.1667, 0.1667, 0.1679], ["Ga", 0.3333, 0.5, 0.1679], ["Ga", 0.5, 0.8333, 0.1679], ["Ga", 0.5, 0.3333, 0.1679], ["Ga", 0.6667, 0.6667, 0.1679], ["Ga", 0.8333, 1.0, 0.1679], ["Ga", 0.6667, 0.1667, 0.1679], ["Ga", 0.8333, 0.5, 0.1679], ["Ga", 0.0, 0.8333, 0.1679], ["Ga", 1.0, 0.3333, 0.1679], ["N", 0.0, 0.5, 0.1816], ["N", 0.1667, 0.8333, 0.1816], ["N", 0.0, 0.0, 0.1816], ["N", 0.1667, 0.3333, 0.1816], ["N", 0.3333, 0.6667, 0.1816], ["N", 0.3333, 0.1667, 0.1816], ["N", 0.5, 0.5, 0.1816], ["N", 0.6667, 0.8333, 0.1816], ["N", 0.5, 0.0, 0.1816], ["N", 0.6667, 0.3333, 0.1816], ["N", 0.8333, 0.6667, 0.1816], ["N", 0.8333, 0.1667, 0.1816], ["Ga", 0.0, 0.5, 0.2238], ["Ga", 0.1667, 0.8333, 0.2238], ["Ga", 0.0, 0.0, 0.2238], ["Ga", 0.1667, 0.3333, 0.2238], ["Ga", 0.3333, 0.6667, 0.2238], ["Ga", 0.3333, 0.1667, 0.2238], ["Ga", 0.5, 0.5, 0.2238], ["Ga", 0.6667, 0.8333, 0.2238], ["Ga", 0.5, 0.0, 0.2238], ["Ga", 0.6667, 0.3333, 0.2238], ["Ga", 0.8333, 0.6667, 0.2238], ["Ga", 0.8333, 0.1667, 0.2238], ["N", 0.1667, 0.6667, 0.2376], ["N", 0.3333, 1.0, 0.2376], ["N", 0.1667, 0.1667, 0.2376], ["N", 0.3333, 0.5, 0.2376], ["N", 0.5, 0.8333, 0.2376], ["N", 0.5, 0.3333, 0.2376], ["N", 0.6667, 0.6667, 0.2376], ["N", 0.8333, 1.0, 0.2376], ["N", 0.6667, 0.1667, 0.2376], ["N", 0.8333, 0.5, 0.2376], ["N", 0.0, 0.8333, 0.2376], ["N", 1.0, 0.3333, 0.2376], ["H", 0.3333, 1.0, 0.2596], ["H", 0.1667, 0.1667, 0.2596], ["H", 0.3333, 0.5, 0.2596], ["H", 0.5, 0.8333, 0.2596], ["H", 0.6667, 0.6667, 0.2596], ["H", 0.6667, 0.1667, 0.2596], ["H", 0.8333, 0.5, 0.2596], ["H", 0.0, 0.8333, 0.2596], ["H", 1.0, 0.3333, 0.2596], ["Zr", 0.6661, 0.6817, 0.9436], ["Al", 0.77, 0.7903, 0.7686], ["N", 0.2847, 0.5393, 0.7409], ["Zr", 0.0082, 0.9964, 0.729], ["O", 0.9264, 0.8079, 0.7521], ["O", 0.8131, 0.7964, 0.6868], ["Al", 0.4557, 0.3637, 0.7949], ["Al", 0.1615, 0.5662, 0.7659], ["O", 0.3178, 0.1954, 0.8032], ["O", 0.6812, 0.8568, 0.9607], ["O", 0.3201, 0.9474, 0.7964], ["O", 0.8104, 0.3348, 0.683], ["N", 0.1566, 0.8294, 0.6476], ["Zr", 0.1192, 0.8563, 0.7725], ["Al", 0.012, 0.8113, 0.8431], ["O", 0.9936, 0.4934, 0.9628], ["Al", 0.9743, 0.8149, 0.6644], ["Zr", 0.6814, 0.024, 0.9328], ["N", 0.8712, 0.1583, 0.9546], ["O", 0.3089, 0.7036, 0.792], ["O", 0.1312, 0.7042, 0.7495], ["Al", 0.6701, 0.2374, 0.7575], ["Al", 0.171, 0.3719, 0.7211], ["O", 0.2755, 0.3582, 0.6928], ["N", 0.0312, 0.9156, 0.9108], ["O", 0.7172, 0.3793, 0.7346], ["N", 0.438, 0.3618, 0.7543], ["O", 0.5094, 0.5185, 0.9603], ["O", 0.5837, 0.6813, 0.853], ["O", 0.9068, 0.2137, 0.7967], ["O", 0.0336, 0.3675, 0.6996], ["N", 0.7231, 0.6526, 0.9002], ["Zr", 0.4958, 0.8625, 0.6618], ["N", 0.4142, 0.5159, 0.8], ["Al", 0.3328, 0.0616, 0.825], ["O", 0.9177, 0.5342, 0.9115], ["Al", 0.9792, 0.3481, 0.6632], ["O", 0.5265, 0.0451, 0.6415], ["O", 0.1849, 0.9569, 0.8516], ["N", 0.0919, 0.8798, 0.6991], ["Al", 0.9608, 0.2525, 0.7606], ["O", 0.399, 0.9177, 0.6916], ["Al", 0.0209, 0.8485, 0.9475], ["O", 0.0273, 0.5079, 0.6444], ["Zr", 0.1118, 0.6231, 0.885], ["N", 0.3006, 0.1661, 0.6488], ["O", 0.4995, 0.6753, 0.9165], ["Zr", 0.2888, 0.27, 0.9264], ["Al", 0.8872, 0.4014, 0.7185], ["O", 0.7451, 0.1843, 0.8989], ["O", 0.1212, 0.464, 0.8008], ["N", 0.6205, 0.6772, 0.7459], ["O", 0.0658, 0.2873, 0.8552], ["N", 0.3297, 0.6789, 0.6431], ["Al", 0.805, 0.5515, 0.8869], ["O", 0.6041, 0.98, 0.7833], ["Zr", 0.8578, 0.137, 0.8718], ["Al", 0.7392, 0.8395, 0.8392], ["Al", 0.3525, 0.6986, 0.7181], ["Al", 0.5534, 0.3611, 0.7225], ["O", 0.8428, 0.9721, 0.7739], ["O", 0.1362, 0.3303, 0.6454], ["Al", 0.1687, 0.673, 0.6574], ["N", 0.2189, 0.3877, 0.9568], ["N", 0.1038, 0.2274, 0.7477], ["Al", 0.9571, 0.0552, 0.9324], ["Al", 0.216, 0.422, 0.8762], ["N", 0.221, 0.8087, 0.9005], ["Al", 0.7784, 0.4933, 0.6727], ["Al", 0.6537, 0.6779, 0.7067], ["Zr", 0.8283, 0.985, 0.6743], ["O", 0.6712, 0.8758, 0.6428], ["N", 0.7602, 0.0102, 0.8383], ["Al", 0.2919, 0.5706, 0.8153], ["O", 0.0831, 0.2072, 0.9139], ["Al", 0.5752, 0.595, 0.8202], ["O", 0.0097, 0.7909, 0.8073], ["Al", 0.6819, 0.1903, 0.6609], ["Al", 0.5346, 0.5929, 0.8874], ["Al", 0.0782, 0.7135, 0.7129], ["Zr", 0.039, 0.36, 0.9401], ["Al", 0.1935, 0.9576, 0.8911], ["O", 0.4305, 0.8321, 0.7437], ["N", 0.6491, 0.336, 0.6469], ["O", 0.7953, 0.1918, 0.7437], ["N", 0.8084, 0.9726, 0.9049], ["Zr", 0.6731, 0.3146, 0.8331], ["N", 0.1665, 0.4975, 0.9076], ["O", 0.1741, 0.8593, 0.962], ["O", 0.6715, 0.3834, 0.877], ["N", 0.4781, 0.4744, 0.6449], ["Zr", 0.3669, 0.5325, 0.6662], ["O", 0.8552, 0.6443, 0.6477], ["Al", 0.4224, 0.8785, 0.7805], ["O", 0.7181, 0.7459, 0.8064], ["O", 0.1979, 0.6652, 0.6957], ["Zr", 0.6245, 0.9922, 0.7297], ["N", 0.371, 0.42, 0.8922], ["O", 0.9526, 0.6485, 0.8618], ["O", 0.8883, 0.8552, 0.856], ["O", 0.4558, 0.2315, 0.6952], ["O", 0.0384, 0.1056, 0.6877], ["O", 0.2469, 0.5671, 0.8523], ["O", 0.7004, 0.3706, 0.9577], ["O", 0.6713, 0.047, 0.685], ["Al", 0.2541, 0.2069, 0.762], ["O", 0.9592, 0.9473, 0.6432], ["Zr", 0.2878, 0.0042, 0.6801], ["Al", 0.7686, 0.0371, 0.7987], ["O", 0.5241, 0.0062, 0.962], ["Al", 0.8576, 0.5171, 0.9479], ["O", 0.5981, 0.4491, 0.8201], ["N", 0.4953, 0.1402, 0.848], ["O", 0.0033, 0.989, 0.9627], ["O", 0.9217, 0.5704, 0.7016], ["O", 0.6529, 0.2721, 0.7924], ["N", 0.188, 0.0326, 0.7502], ["Al", 0.8611, 0.8425, 0.8936], ["Al", 0.1817, 0.2201, 0.6663], ["Al", 0.4445, 0.5433, 0.7579], ["O", 0.5025, 0.9883, 0.9092], ["Zr", 0.3397, 0.8633, 0.9394], ["O", 0.806, 0.9778, 0.7179], ["N", 0.3333, 0.6993, 0.9582], ["O", 0.3391, 0.1962, 0.9595], ["O", 0.8434, 0.1923, 0.6441], ["N", 0.8591, 0.6828, 0.9586], ["N", 0.4969, 0.7081, 0.6926], ["Al", 0.9987, 0.3358, 0.8238], ["O", 0.8584, 0.3252, 0.844], ["O", 0.3359, 0.1245, 0.9021], ["Zr", 0.5373, 0.171, 0.8905], ["Al", 0.3321, 0.5668, 0.9344], ["Al", 0.4819, 0.3181, 0.6606], ["O", 0.5343, 0.1019, 0.7393], ["O", 0.9963, 0.4288, 0.7512], ["O", 0.6375, 0.5069, 0.696]]}, "structure_after_r2scan": {"lattice_angstrom": [[9.567, 5.524, 0.0], [-9.567, 5.524, 0.0], [0.0, 0.0, 46.419]], "sites_fractional": [["Ga", 0.9968, 0.4987, 0.6032], ["Ga", 0.163, 0.8325, 0.6065], ["Ga", 0.9903, 0.9877, 0.6045], ["Ga", 0.1593, 0.3298, 0.6038], ["Ga", 0.3284, 0.6647, 0.6024], ["Ga", 0.3206, 0.1604, 0.6073], ["Ga", 0.494, 0.4927, 0.605], ["Ga", 0.6648, 0.833, 0.6036], ["Ga", 0.4986, 0.0061, 0.6016], ["Ga", 0.6577, 0.3316, 0.6062], ["Ga", 0.8303, 0.6583, 0.6071], ["Ga", 0.8308, 0.1659, 0.6028], ["N", 0.1616, 0.6659, 0.59], ["N", 0.327, 0.9992, 0.591], ["N", 0.1558, 0.1604, 0.5915], ["N", 0.3278, 0.4958, 0.5904], ["N", 0.4977, 0.8343, 0.5902], ["N", 0.4899, 0.3252, 0.5906], ["N", 0.6648, 0.6635, 0.5924], ["N", 0.8306, 0.9993, 0.5903], ["N", 0.6675, 0.1707, 0.5898], ["N", 0.8279, 0.4948, 0.5912], ["N", 0.9939, 0.8248, 0.5908], ["N", 0.9965, 0.3326, 0.59], ["Ga", 0.1659, 0.6674, 0.5484], ["Ga", 0.3314, 0.0002, 0.5489], ["Ga", 0.1659, 0.1658, 0.5491], ["Ga", 0.333, 0.4992, 0.5484], ["Ga", 0.5, 0.8337, 0.5482], ["Ga", 0.4985, 0.3316, 0.549], ["Ga", 0.6671, 0.6659, 0.5494], ["Ga", 0.8337, 0.0002, 0.5483], ["Ga", 0.6673, 0.1685, 0.5482], ["Ga", 0.8321, 0.4995, 0.549], ["Ga", 0.9993, 0.8315, 0.549], ["Ga", 0.0001, 0.3337, 0.5481], ["N", 0.0, 0.5, 0.5347], ["N", 0.1667, 0.8333, 0.5347], ["N", 0.0, 0.0, 0.5347], ["N", 0.1667, 0.3333, 0.5347], ["N", 0.3333, 0.6667, 0.5347], ["N", 0.3333, 0.1667, 0.5347], ["N", 0.5, 0.5, 0.5347], ["N", 0.6667, 0.8333, 0.5347], ["N", 0.5, 0.0, 0.5347], ["N", 0.6667, 0.3333, 0.5347], ["N", 0.8333, 0.6667, 0.5347], ["N", 0.8333, 0.1667, 0.5347], ["Ga", 0.0, 0.5, 0.4925], ["Ga", 0.1667, 0.8333, 0.4925], ["Ga", 0.0, 0.0, 0.4925], ["Ga", 0.1667, 0.3333, 0.4925], ["Ga", 0.3333, 0.6667, 0.4925], ["Ga", 0.3333, 0.1667, 0.4925], ["Ga", 0.5, 0.5, 0.4925], ["Ga", 0.6667, 0.8333, 0.4925], ["Ga", 0.5, 0.0, 0.4925], ["Ga", 0.6667, 0.3333, 0.4925], ["Ga", 0.8333, 0.6667, 0.4925], ["Ga", 0.8333, 0.1667, 0.4925], ["N", 0.1667, 0.6667, 0.4787], ["N", 0.3333, 1.0, 0.4787], ["N", 0.1667, 0.1667, 0.4787], ["N", 0.3333, 0.5, 0.4787], ["N", 0.5, 0.8333, 0.4787], ["N", 0.5, 0.3333, 0.4787], ["N", 0.6667, 0.6667, 0.4787], ["N", 0.8333, 1.0, 0.4787], ["N", 0.6667, 0.1667, 0.4787], ["N", 0.8333, 0.5, 0.4787], ["N", 0.0, 0.8333, 0.4787], ["N", 1.0, 0.3333, 0.4787], ["Ga", 0.1667, 0.6667, 0.4366], ["Ga", 0.3333, 1.0, 0.4366], ["Ga", 0.1667, 0.1667, 0.4366], ["Ga", 0.3333, 0.5, 0.4366], ["Ga", 0.5, 0.8333, 0.4366], ["Ga", 0.5, 0.3333, 0.4366], ["Ga", 0.6667, 0.6667, 0.4366], ["Ga", 0.8333, 1.0, 0.4366], ["Ga", 0.6667, 0.1667, 0.4366], ["Ga", 0.8333, 0.5, 0.4366], ["Ga", 0.0, 0.8333, 0.4366], ["Ga", 1.0, 0.3333, 0.4366], ["N", 0.0, 0.5, 0.4228], ["N", 0.1667, 0.8333, 0.4228], ["N", 0.0, 0.0, 0.4228], ["N", 0.1667, 0.3333, 0.4228], ["N", 0.3333, 0.6667, 0.4228], ["N", 0.3333, 0.1667, 0.4228], ["N", 0.5, 0.5, 0.4228], ["N", 0.6667, 0.8333, 0.4228], ["N", 0.5, 0.0, 0.4228], ["N", 0.6667, 0.3333, 0.4228], ["N", 0.8333, 0.6667, 0.4228], ["N", 0.8333, 0.1667, 0.4228], ["Ga", 0.0, 0.5, 0.3806], ["Ga", 0.1667, 0.8333, 0.3806], ["Ga", 0.0, 0.0, 0.3806], ["Ga", 0.1667, 0.3333, 0.3806], ["Ga", 0.3333, 0.6667, 0.3806], ["Ga", 0.3333, 0.1667, 0.3806], ["Ga", 0.5, 0.5, 0.3806], ["Ga", 0.6667, 0.8333, 0.3806], ["Ga", 0.5, 0.0, 0.3806], ["Ga", 0.6667, 0.3333, 0.3806], ["Ga", 0.8333, 0.6667, 0.3806], ["Ga", 0.8333, 0.1667, 0.3806], ["N", 0.1667, 0.6667, 0.3668], ["N", 0.3333, 1.0, 0.3668], ["N", 0.1667, 0.1667, 0.3668], ["N", 0.3333, 0.5, 0.3668], ["N", 0.5, 0.8333, 0.3668], ["N", 0.5, 0.3333, 0.3668], ["N", 0.6667, 0.6667, 0.3668], ["N", 0.8333, 1.0, 0.3668], ["N", 0.6667, 0.1667, 0.3668], ["N", 0.8333, 0.5, 0.3668], ["N", 0.0, 0.8333, 0.3668], ["N", 1.0, 0.3333, 0.3668], ["H", 0.3333, 1.0, 0.3449], ["H", 0.1667, 0.1667, 0.3449], ["H", 0.3333, 0.5, 0.3449], ["H", 0.5, 0.8333, 0.3449], ["H", 0.6667, 0.6667, 0.3449], ["H", 0.6667, 0.1667, 0.3449], ["H", 0.8333, 0.5, 0.3449], ["H", 0.0, 0.8333, 0.3449], ["H", 1.0, 0.3333, 0.3449], ["Ga", 0.0049, 0.5018, 0.0029], ["Ga", 0.1714, 0.8372, 0.0026], ["Ga", 0.004, 0.0046, 0.0022], ["Ga", 0.1814, 0.3425, 0.9978], ["Ga", 0.3373, 0.6717, 0.9979], ["Ga", 0.338, 0.1709, 0.9981], ["Ga", 0.5022, 0.4994, 0.0013], ["Ga", 0.6694, 0.839, 0.0015], ["Ga", 0.5082, 0.0049, 0.0013], ["Ga", 0.6718, 0.3369, 0.9975], ["Ga", 0.8405, 0.6701, 0.0004], ["Ga", 0.8413, 0.1668, 0.9965], ["N", 0.1713, 0.6702, 0.0144], ["N", 0.3399, 0.0059, 0.0136], ["N", 0.1725, 0.1726, 0.0132], ["N", 0.3398, 0.5075, 0.0139], ["N", 0.5024, 0.8354, 0.0144], ["N", 0.5052, 0.3341, 0.0134], ["N", 0.6717, 0.6705, 0.0133], ["N", 0.8368, 0.0034, 0.0142], ["N", 0.6774, 0.1728, 0.0124], ["N", 0.8369, 0.5026, 0.0144], ["N", 0.0046, 0.8375, 0.0149], ["N", 0.0075, 0.333, 0.0126], ["Ga", 0.1679, 0.6671, 0.0563], ["Ga", 0.3348, 0.0019, 0.0558], ["Ga", 0.1684, 0.1687, 0.0554], ["Ga", 0.3336, 0.5011, 0.0557], ["Ga", 0.4995, 0.8329, 0.056], ["Ga", 0.501, 0.333, 0.0554], ["Ga", 0.6674, 0.6672, 0.0558], ["Ga", 0.8336, 0.0013, 0.056], ["Ga", 0.6694, 0.1687, 0.0549], ["Ga", 0.8328, 0.4999, 0.056], ["Ga", 0.0001, 0.8334, 0.0565], ["Ga", 0.0009, 0.3318, 0.0551], ["N", 0.0, 0.5, 0.0697], ["N", 0.1667, 0.8333, 0.0697], ["N", 0.0, 0.0, 0.0697], ["N", 0.1667, 0.3333, 0.0697], ["N", 0.3333, 0.6667, 0.0697], ["N", 0.3333, 0.1667, 0.0697], ["N", 0.5, 0.5, 0.0697], ["N", 0.6667, 0.8333, 0.0697], ["N", 0.5, 0.0, 0.0697], ["N", 0.6667, 0.3333, 0.0697], ["N", 0.8333, 0.6667, 0.0697], ["N", 0.8333, 0.1667, 0.0697], ["Ga", 0.0, 0.5, 0.1119], ["Ga", 0.1667, 0.8333, 0.1119], ["Ga", 0.0, 0.0, 0.1119], ["Ga", 0.1667, 0.3333, 0.1119], ["Ga", 0.3333, 0.6667, 0.1119], ["Ga", 0.3333, 0.1667, 0.1119], ["Ga", 0.5, 0.5, 0.1119], ["Ga", 0.6667, 0.8333, 0.1119], ["Ga", 0.5, 0.0, 0.1119], ["Ga", 0.6667, 0.3333, 0.1119], ["Ga", 0.8333, 0.6667, 0.1119], ["Ga", 0.8333, 0.1667, 0.1119], ["N", 0.1667, 0.6667, 0.1257], ["N", 0.3333, 1.0, 0.1257], ["N", 0.1667, 0.1667, 0.1257], ["N", 0.3333, 0.5, 0.1257], ["N", 0.5, 0.8333, 0.1257], ["N", 0.5, 0.3333, 0.1257], ["N", 0.6667, 0.6667, 0.1257], ["N", 0.8333, 1.0, 0.1257], ["N", 0.6667, 0.1667, 0.1257], ["N", 0.8333, 0.5, 0.1257], ["N", 0.0, 0.8333, 0.1257], ["N", 1.0, 0.3333, 0.1257], ["Ga", 0.1667, 0.6667, 0.1679], ["Ga", 0.3333, 1.0, 0.1679], ["Ga", 0.1667, 0.1667, 0.1679], ["Ga", 0.3333, 0.5, 0.1679], ["Ga", 0.5, 0.8333, 0.1679], ["Ga", 0.5, 0.3333, 0.1679], ["Ga", 0.6667, 0.6667, 0.1679], ["Ga", 0.8333, 1.0, 0.1679], ["Ga", 0.6667, 0.1667, 0.1679], ["Ga", 0.8333, 0.5, 0.1679], ["Ga", 0.0, 0.8333, 0.1679], ["Ga", 1.0, 0.3333, 0.1679], ["N", 0.0, 0.5, 0.1816], ["N", 0.1667, 0.8333, 0.1816], ["N", 0.0, 0.0, 0.1816], ["N", 0.1667, 0.3333, 0.1816], ["N", 0.3333, 0.6667, 0.1816], ["N", 0.3333, 0.1667, 0.1816], ["N", 0.5, 0.5, 0.1816], ["N", 0.6667, 0.8333, 0.1816], ["N", 0.5, 0.0, 0.1816], ["N", 0.6667, 0.3333, 0.1816], ["N", 0.8333, 0.6667, 0.1816], ["N", 0.8333, 0.1667, 0.1816], ["Ga", 0.0, 0.5, 0.2238], ["Ga", 0.1667, 0.8333, 0.2238], ["Ga", 0.0, 0.0, 0.2238], ["Ga", 0.1667, 0.3333, 0.2238], ["Ga", 0.3333, 0.6667, 0.2238], ["Ga", 0.3333, 0.1667, 0.2238], ["Ga", 0.5, 0.5, 0.2238], ["Ga", 0.6667, 0.8333, 0.2238], ["Ga", 0.5, 0.0, 0.2238], ["Ga", 0.6667, 0.3333, 0.2238], ["Ga", 0.8333, 0.6667, 0.2238], ["Ga", 0.8333, 0.1667, 0.2238], ["N", 0.1667, 0.6667, 0.2376], ["N", 0.3333, 1.0, 0.2376], ["N", 0.1667, 0.1667, 0.2376], ["N", 0.3333, 0.5, 0.2376], ["N", 0.5, 0.8333, 0.2376], ["N", 0.5, 0.3333, 0.2376], ["N", 0.6667, 0.6667, 0.2376], ["N", 0.8333, 1.0, 0.2376], ["N", 0.6667, 0.1667, 0.2376], ["N", 0.8333, 0.5, 0.2376], ["N", 0.0, 0.8333, 0.2376], ["N", 1.0, 0.3333, 0.2376], ["H", 0.3333, 1.0, 0.2596], ["H", 0.1667, 0.1667, 0.2596], ["H", 0.3333, 0.5, 0.2596], ["H", 0.5, 0.8333, 0.2596], ["H", 0.6667, 0.6667, 0.2596], ["H", 0.6667, 0.1667, 0.2596], ["H", 0.8333, 0.5, 0.2596], ["H", 0.0, 0.8333, 0.2596], ["H", 1.0, 0.3333, 0.2596], ["Zr", 0.6585, 0.6695, 0.9435], ["Al", 0.7582, 0.7712, 0.7685], ["N", 0.274, 0.5222, 0.7406], ["Zr", 0.9964, 0.9784, 0.7291], ["O", 0.9139, 0.7878, 0.7516], ["O", 0.805, 0.7838, 0.6866], ["Al", 0.4418, 0.345, 0.795], ["Al", 0.1498, 0.5479, 0.7656], ["O", 0.3041, 0.1763, 0.8031], ["O", 0.6754, 0.8458, 0.9607], ["O", 0.3071, 0.9276, 0.796], ["O", 0.8029, 0.3229, 0.6829], ["N", 0.1499, 0.8204, 0.6475], ["Zr", 0.1045, 0.8348, 0.7727], ["Al", 0.9995, 0.7922, 0.843], ["O", 0.9893, 0.4855, 0.963], ["Al", 0.9683, 0.8036, 0.6642], ["Zr", 0.6707, 0.0096, 0.9324], ["N", 0.8625, 0.1477, 0.9545], ["O", 0.2957, 0.6843, 0.7915], ["O", 0.1189, 0.6856, 0.7491], ["Al", 0.6605, 0.2215, 0.7572], ["Al", 0.1609, 0.3548, 0.7208], ["O", 0.2683, 0.3454, 0.6927], ["N", 0.024, 0.9002, 0.9104], ["O", 0.7072, 0.3637, 0.7345], ["N", 0.4251, 0.343, 0.7544], ["O", 0.5074, 0.5086, 0.9614], ["O", 0.5726, 0.6611, 0.8532], ["O", 0.8946, 0.1943, 0.7964], ["O", 0.0264, 0.3558, 0.6993], ["N", 0.7144, 0.6344, 0.9005], ["Zr", 0.4895, 0.8513, 0.6623], ["N", 0.4021, 0.4971, 0.7997], ["Al", 0.3207, 0.043, 0.8244], ["O", 0.9076, 0.5147, 0.9115], ["Al", 0.9718, 0.3389, 0.6632], ["O", 0.5225, 0.0346, 0.6412], ["O", 0.1733, 0.9369, 0.851], ["N", 0.0829, 0.866, 0.699], ["Al", 0.9491, 0.2339, 0.7604], ["O", 0.3932, 0.9107, 0.6913], ["Al", 0.0162, 0.8398, 0.9472], ["O", 0.0213, 0.4991, 0.6443], ["Zr", 0.1032, 0.6067, 0.884], ["N", 0.2942, 0.1567, 0.6488], ["O", 0.4907, 0.6567, 0.9163], ["Zr", 0.2728, 0.2497, 0.9257], ["Al", 0.8782, 0.3885, 0.7185], ["O", 0.7349, 0.165, 0.8983], ["O", 0.1091, 0.4444, 0.8005], ["N", 0.6093, 0.6583, 0.7456], ["O", 0.0552, 0.2694, 0.8548], ["N", 0.3236, 0.6695, 0.6432], ["Al", 0.7946, 0.5314, 0.887], ["O", 0.5917, 0.9576, 0.7834], ["Zr", 0.8494, 0.1168, 0.8718], ["Al", 0.727, 0.8198, 0.8393], ["Al", 0.3413, 0.6814, 0.718], ["Al", 0.543, 0.3473, 0.723], ["O", 0.8327, 0.9529, 0.7738], ["O", 0.1304, 0.3215, 0.6453], ["Al", 0.163, 0.6644, 0.6572], ["N", 0.2099, 0.3755, 0.9562], ["N", 0.0922, 0.2093, 0.7472], ["Al", 0.9439, 0.0435, 0.933], ["Al", 0.2055, 0.4045, 0.8758], ["N", 0.2115, 0.7904, 0.9002], ["Al", 0.7705, 0.4813, 0.6728], ["Al", 0.645, 0.6649, 0.7066], ["Zr", 0.8213, 0.973, 0.6745], ["O", 0.6645, 0.8654, 0.6429], ["N", 0.7503, 0.9919, 0.8384], ["Al", 0.28, 0.552, 0.8148], ["O", 0.0677, 0.1923, 0.9134], ["Al", 0.563, 0.5764, 0.8201], ["O", 0.9932, 0.7701, 0.8073], ["Al", 0.675, 0.1783, 0.6609], ["Al", 0.5258, 0.5732, 0.8876], ["Al", 0.0693, 0.7002, 0.7128], ["Zr", 0.0291, 0.3497, 0.9396], ["Al", 0.184, 0.939, 0.8905], ["O", 0.4179, 0.8163, 0.7432], ["N", 0.6415, 0.3251, 0.647], ["O", 0.7833, 0.1728, 0.7436], ["N", 0.7983, 0.9543, 0.9054], ["Zr", 0.6631, 0.2977, 0.8325], ["N", 0.1577, 0.4821, 0.907], ["O", 0.1695, 0.8515, 0.962], ["O", 0.6595, 0.3639, 0.8769], ["N", 0.4691, 0.4637, 0.6449], ["Zr", 0.3577, 0.5209, 0.6662], ["O", 0.8486, 0.6331, 0.6476], ["Al", 0.4102, 0.8598, 0.7803], ["O", 0.705, 0.7279, 0.8062], ["O", 0.1909, 0.6556, 0.6954], ["Zr", 0.6122, 0.976, 0.7294], ["N", 0.3594, 0.4017, 0.8927], ["O", 0.9415, 0.6303, 0.8619], ["O", 0.8767, 0.8364, 0.8561], ["O", 0.4454, 0.2183, 0.6956], ["O", 0.0308, 0.0933, 0.6877], ["O", 0.2369, 0.5491, 0.8519], ["O", 0.6979, 0.3636, 0.9586], ["O", 0.6649, 0.0359, 0.685], ["Al", 0.2406, 0.1878, 0.7621], ["O", 0.9515, 0.9361, 0.6431], ["Zr", 0.2802, 0.9953, 0.6807], ["Al", 0.7572, 0.0171, 0.7985], ["O", 0.5156, 0.9963, 0.9617], ["Al", 0.8529, 0.5087, 0.948], ["O", 0.5851, 0.4298, 0.8199], ["N", 0.4838, 0.1215, 0.8471], ["O", 0.9997, 0.9816, 0.9624], ["O", 0.9126, 0.5572, 0.7016], ["O", 0.642, 0.2529, 0.7922], ["N", 0.1727, 0.0127, 0.7509], ["Al", 0.8528, 0.8257, 0.8938], ["Al", 0.1734, 0.2089, 0.6662], ["Al", 0.4334, 0.5254, 0.7578], ["O", 0.4924, 0.9686, 0.9085], ["Zr", 0.331, 0.8505, 0.939], ["O", 0.793, 0.9595, 0.7179], ["N", 0.3278, 0.6879, 0.9577], ["O", 0.3331, 0.1858, 0.959], ["O", 0.8379, 0.1839, 0.6439], ["N", 0.8544, 0.6749, 0.9585], ["N", 0.4886, 0.6972, 0.6926], ["Al", 0.9861, 0.316, 0.8235], ["O", 0.8475, 0.3085, 0.8436], ["O", 0.326, 0.1051, 0.9017], ["Zr", 0.5255, 0.1513, 0.8893], ["Al", 0.322, 0.5522, 0.9339], ["Al", 0.475, 0.3087, 0.6613], ["O", 0.5235, 0.0858, 0.7395], ["O", 0.9841, 0.4105, 0.7511], ["O", 0.6272, 0.492, 0.6958]]}, "definitions": "The barrier for holes is the channel's valence edge less the insulator's, and that for electrons is the insulator's conduction edge less the channel's. By our own rule, the glass's valence edge passes over one filled level for every 20 anions, which in oxides usually puts it 0.2 to 0.7 eV under the highest, and with nitrogen can put it further. Its conduction edge passes over up to as many empty levels that are spread over fewer than ten atoms.", "run_times": ["r²SCAN and HSE06 on the channel's crystal (4 atoms): 11 s on 16 vCPUs (Intel Xeon).", "melt, quench and vibrations of the glass with PET-MAD, 6 runs (122 atoms): 2,554 to 2,665 s each on 4 vCPUs (AMD EPYC).", "r²SCAN relaxation of the glass in the DFT code, 6 runs (122 atoms): 115 to 336 s each on 16 vCPUs (AMD EPYC, Intel Xeon).", "levels of the glass in the DFT code, once with HSE06 and twice with dielectric-dependent PBE0, 6 runs (122 atoms): 195 to 319 s each on 16 vCPUs (AMD EPYC, Intel Xeon).", "melt and quench of the insulator on the channel with PET-MAD, 10 runs (305 atoms): 1,423 to 2,037 s each on 16 vCPUs (AMD EPYC).", "r²SCAN relaxation of the stack in the DFT code, 10 runs (395 atoms): 333 to 900 s each on 16 vCPUs (AMD EPYC, Intel Xeon)."]}